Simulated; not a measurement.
{"material": "amorphous Si₅₂Al₃₆B₁₂ oxide", "family": "silicate glasses and oxynitrides", "design": {"base": "Si", "second": "B", "second_percent": 12, "third": "Al", "third_percent": 36, "fourth": null, "fourth_percent": 0, "nitrogen": 0}, "nominal_atomic_percent": {"Al": 13.04, "B": 4.35, "O": 63.77, "Si": 18.84}, "method": "One cell of this glass, which learned potentials quenched from the melt and DFT then relaxed. One cell's values scatter about the glass's. Springs kept the hot anions from pairing. So fast a quench leaves more disorder than a real glass has, and the composition may really crystallise or unmix. VASP then calculated the cells in r²SCAN+rVV10 at one k-point, without spin. A learned potential proposes how the ions follow a strain or a field, and directions in which it slides are pinned. That can leave one cell's modulus a fifth too high. The moduli are Voigt's averages, an upper bound. Neighbours are counted within 1.32 times the cation's usual distance to its three nearest anions, and their means are over the cations. The mean bond length averages each kind of bond's median. The formation energy is from the elements' crystals and molecules, with no correction. The electrons' responses are plain r²SCAN's. The spectrum is of independent electrons on a finer mesh, with the empty bands raised by HSE06's shift. Tauc's line is fitted where α is 30,000 to 200,000 per cm, and no gap is given where it ends well below the cells' lowest transitions. The index is at 633 nm, from ε∞ in a finite field, with that spectrum's dispersion.", "check_against_measurements": {"summary": "Against measurements on dense films and bulk glasses of oxides and oxynitrides, this method's mean error, and its root-mean-square error in a change, were: density 1% low and 5% (45 cases); Young's modulus 18% low and 21% (29 cases); index 1% high and 3% (34 cases); dielectric constant κ 3% low and 37% (76 cases); Tauc gap 13% low and 23% (31 cases, and 1 with no value). Over amorphous materials of all sorts, they were 1% high and 2% for 50 bond lengths, and 1% high and 13% for 53 coordination numbers. No formation energy or thermal conductivity was compared.", "properties": {"density": {"bar": "met", "least_change_taken_as_resolved": "12%"}, "Young's modulus": {"bar": "missed, with an error in a change of 21% (23% among films), against a bar of 11% and 64% for predicting no change", "least_change_taken_as_resolved": "26%"}, "refractive index": {"bar": "missed, with an error in a change of 4.1% among films, against a bar of 3.5% and 19% for predicting no change", "least_change_taken_as_resolved": "7%"}, "dielectric constant κ": {"bar": "missed, with an error in a change of 37% (45% among films), against a bar of 15% and 90% for predicting no change", "least_change_taken_as_resolved": "57%"}, "Tauc gap": {"bar": "missed, with an error in a change of 23%, against a bar of 9% and 39% for predicting no change", "least_change_taken_as_resolved": "26%"}, "mean bond length": {"bar": "missed, with an error in a change of 2.7% among films, against a bar of 2% and 22% for predicting no change", "least_change_taken_as_resolved": "4%"}, "mean coordination number": {"bar": "missed, with an error in a change of 13% (15% among films), against a bar of 10% and 69% for predicting no change", "least_change_taken_as_resolved": "17%"}}}, "atoms_in_the_cell": {"Al": 13, "B": 5, "O": 65, "Si": 19}, "density_g_per_cm3": 2.382, "youngs_modulus_gpa": 83.735, "mean_coordination": 4.0, "mean_bond_length_angstrom": 1.654, "formation_energy_ev_per_atom": -2.95, "static_dielectric_constant": 5.022, "refractive_index": 1.517, "tauc_gap_ev": 6.757, "bulk_modulus_gpa": 64.055, "shear_modulus_gpa": 32.655, "electronic_dielectric_constant": 2.274, "hse06_gap_between_levels_at_gamma_ev": 5.969, "failures": [], "structure_from_the_learned_potential": {"cubic_cell_side_angstrom": 11.13, "positions_angstrom": {"Al": [[10.492, 2.666, 6.814], [6.633, 5.457, 9.047], [10.328, 8.277, 6.937], [3.941, 0.513, 6.785], [6.701, 10.945, 9.856], [2.286, 9.542, 10.16], [5.946, 5.315, 6.17], [0.235, 2.231, 1.263], [7.036, 7.896, 0.235], [3.671, 3.797, 8.198], [4.816, 9.599, 0.287], [3.179, 9.793, 4.056], [8.814, 7.215, 8.919]], "B": [[1.734, 1.854, 7.283], [11.029, 7.993, 10.598], [7.913, 3.286, 5.491], [4.426, 4.353, 10.498], [5.804, 1.888, 7.432]], "O": [[10.957, 9.815, 7.381], [5.912, 1.654, 1.664], [5.627, 6.498, 4.988], [4.301, 6.072, 2.79], [1.676, 5.951, 7.313], [4.468, 5.346, 0.341], [1.058, 8.317, 10.066], [11.096, 7.592, 0.921], [6.927, 5.908, 7.433], [4.502, 2.214, 7.674], [2.942, 10.142, 0.563], [9.454, 2.306, 9.009], [3.026, 0.019, 3.04], [0.566, 5.278, 9.575], [2.756, 7.353, 1.126], [7.286, 10.604, 8.258], [3.921, 8.831, 9.834], [10.755, 3.083, 2.649], [3.022, 6.596, 5.096], [1.026, 0.72, 1.487], [2.954, 4.177, 9.955], [6.686, 3.796, 5.642], [6.776, 2.241, 8.269], [10.996, 7.58, 5.537], [1.366, 5.252, 0.877], [5.032, 4.747, 9.209], [10.759, 4.269, 7.297], [2.352, 0.997, 6.477], [7.979, 4.353, 9.243], [3.363, 1.578, 0.927], [4.276, 8.49, 3.779], [9.826, 1.379, 0.641], [1.029, 6.774, 3.133], [5.331, 7.727, 0.842], [5.151, 0.405, 10.532], [1.724, 10.753, 9.066], [8.536, 8.369, 7.514], [1.571, 9.14, 4.25], [10.308, 6.745, 7.967], [5.87, 0.979, 6.383], [8.645, 2.958, 6.743], [9.716, 0.826, 3.235], [2.108, 3.051, 7.734], [7.85, 0.918, 10.431], [7.399, 6.815, 9.962], [10.308, 11.113, 9.565], [3.541, 7.699, 7.461], [8.565, 3.008, 4.337], [0.382, 1.391, 7.668], [10.209, 8.383, 3.292], [7.811, 10.991, 1.779], [5.951, 8.373, 8.029], [4.126, 5.051, 6.882], [10.046, 9.965, 1.283], [5.327, 10.225, 1.84], [6.533, 9.415, 10.674], [9.785, 8.016, 10.137], [10.859, 2.211, 5.211], [4.255, 10.34, 7.852], [6.839, 9.677, 5.853], [4.306, 10.639, 5.279], [6.478, 0.334, 3.913], [0.733, 3.008, 10.95], [8.348, 7.85, 1.386], [5.016, 3.111, 10.817]], "Si": [[5.929, 10.868, 5.264], [1.338, 6.699, 1.569], [4.228, 6.6, 1.275], [4.878, 1.709, 0.406], [0.29, 5.504, 7.998], [9.376, 1.138, 10.161], [2.561, 0.318, 1.567], [3.087, 6.352, 6.674], [1.433, 4.386, 10.613], [0.466, 8.004, 4.115], [7.149, 9.275, 7.405], [9.358, 0.207, 1.802], [0.296, 10.96, 8.387], [9.771, 8.441, 1.764], [10.018, 2.327, 3.861], [4.343, 6.954, 4.158], [8.159, 3.058, 8.374], [6.327, 0.225, 2.298], [4.41, 8.81, 8.254]]}}, "structure_relaxed_by_dft": {"cubic_cell_side_angstrom": 11.131, "positions_angstrom": {"Al": [[10.49, 2.668, 6.827], [6.632, 5.468, 9.043], [10.327, 8.276, 6.939], [3.945, 0.509, 6.792], [6.701, 10.938, 9.849], [2.296, 9.55, 10.161], [5.941, 5.305, 6.166], [0.231, 2.232, 1.259], [7.03, 7.893, 0.238], [3.669, 3.799, 8.193], [4.822, 9.602, 0.282], [3.18, 9.795, 4.065], [8.817, 7.232, 8.928]], "B": [[1.736, 1.855, 7.283], [11.027, 8.013, 10.599], [7.915, 3.271, 5.501], [4.424, 4.357, 10.494], [5.805, 1.891, 7.439]], "O": [[10.969, 9.809, 7.388], [5.933, 1.653, 1.639], [5.629, 6.484, 4.98], [4.286, 6.084, 2.785], [1.667, 5.954, 7.308], [4.449, 5.347, 0.343], [1.062, 8.336, 10.078], [11.09, 7.589, 0.923], [6.919, 5.91, 7.425], [4.499, 2.214, 7.681], [2.953, 10.147, 0.561], [9.451, 2.305, 9.026], [3.024, 0.012, 3.039], [0.565, 5.288, 9.576], [2.742, 7.362, 1.119], [7.289, 10.608, 8.251], [3.927, 8.829, 9.838], [10.756, 3.088, 2.647], [3.021, 6.607, 5.096], [1.03, 0.725, 1.48], [2.946, 4.175, 9.946], [6.688, 3.781, 5.663], [6.777, 2.235, 8.281], [11.002, 7.571, 5.545], [1.368, 5.249, 0.877], [5.028, 4.758, 9.205], [10.744, 4.274, 7.305], [2.351, 0.983, 6.491], [7.978, 4.364, 9.238], [3.376, 1.578, 0.931], [4.283, 8.498, 3.783], [9.827, 1.376, 0.651], [1.027, 6.768, 3.132], [5.32, 7.734, 0.838], [5.153, 0.4, 10.521], [1.733, 10.771, 9.075], [8.543, 8.376, 7.51], [1.576, 9.132, 4.253], [10.306, 6.753, 7.976], [5.868, 0.978, 6.389], [8.649, 2.938, 6.751], [9.744, 0.819, 3.248], [2.104, 3.06, 7.72], [7.852, 0.897, 10.44], [7.398, 6.821, 9.962], [10.314, 11.112, 9.572], [3.538, 7.696, 7.468], [8.564, 2.99, 4.343], [0.375, 1.39, 7.672], [10.214, 8.381, 3.296], [7.831, 10.982, 1.804], [5.957, 8.371, 8.02], [4.122, 5.048, 6.875], [10.062, 9.96, 1.286], [5.336, 10.229, 1.833], [6.535, 9.41, 10.665], [9.783, 8.044, 10.136], [10.869, 2.228, 5.222], [4.268, 10.339, 7.858], [6.842, 9.683, 5.842], [4.3, 10.639, 5.285], [6.461, 0.356, 3.91], [0.725, 3.006, 10.944], [8.34, 7.854, 1.39], [5.018, 3.114, 10.806]], "Si": [[5.924, 10.875, 5.259], [1.329, 6.698, 1.565], [4.214, 6.608, 1.268], [4.886, 1.709, 0.39], [0.283, 5.511, 7.999], [9.376, 1.131, 10.171], [2.567, 0.319, 1.564], [3.083, 6.35, 6.673], [1.427, 4.387, 10.608], [0.467, 7.996, 4.12], [7.153, 9.277, 7.394], [9.377, 0.2, 1.814], [0.301, 10.962, 8.391], [9.767, 8.436, 1.769], [10.03, 2.329, 3.868], [4.345, 6.957, 4.159], [8.158, 3.058, 8.382], [6.341, 0.227, 2.293], [4.414, 8.806, 8.255]]}}, "run_times": ["melt and quench on the learned potential PET-MAD-S 1.6, 6 runs (97 to 102 atoms): 4,353 to 8,092 s each on 4 vCPUs (AMD EPYC, Intel Xeon).", "r²SCAN+rVV10 relaxation in VASP, 6 runs (97 to 102 atoms): 160 to 468 s each on 16 vCPUs (AMD EPYC, Intel Xeon).", "r²SCAN response to a field in VASP, 4 runs (97 to 102 atoms): 732 to 1,734 s each on 16 vCPUs (AMD EPYC, Intel Xeon).", "r²SCAN response to a field in VASP (again, by damped steps, as the Born charges had missed their sum rule), 2 runs (102 atoms): 1,702 to 2,540 s each on 16 vCPUs (AMD EPYC).", "r²SCAN+rVV10 force constants in VASP, 4 runs (97 to 102 atoms): 414 to 715 s each on 16 vCPUs (AMD EPYC, Intel Xeon).", "r²SCAN+rVV10 elastic constants in VASP, 6 runs (97 to 102 atoms): 672 to 2,057 s each on 16 vCPUs (AMD EPYC, Intel Xeon).", "HSE06 levels in VASP, 4 runs (97 to 102 atoms): 112 to 189 s each on 16 vCPUs (AMD EPYC, Intel Xeon).", "r²SCAN optical spectrum in VASP, 4 runs (97 to 102 atoms): 396 to 409 s each on 16 vCPUs (AMD EPYC, Intel Xeon)."]}